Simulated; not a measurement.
{"formula": "FeCo4Ge", "space_group": "C2/m", "property": "band gap", "method": {"name": "HSE06, without phonons or spin–orbit coupling", "program": "dft", "known_error": "In our tests HSE06 closed several narrow gaps, of up to 0.3 eV, and an optical one of 0.75 eV. A zero can also be false where the real crystal has a lower symmetry."}, "notes": ["The remaining notes are on the crystal's structure and ground state.", "r²SCAN puts the magnetic metals Cr, Fe and Co too low in energy beside many of their compounds, so one that has been made can seem unstable, most of all where that element is among its competing phases.", "r²SCAN can give a metal moments that are too large, or that the real one lacks, and can choose the wrong order."], "caution": "The crystal's structure or ground state is in some doubt; see the notes after the results.", "structure": {"cell": {"a": 8.923, "b": 2.91, "c": 5.577, "beta": 107.99}, "sites": [["Fe", "2a", 0, 0, 0], ["Co", "4i", 0.3319, 0, 0.1611], ["Co", "4i", 0.334, 0, 0.6694], ["Ge", "2c", 0, 0, 0.5]], "relaxed_in": "r²SCAN", "starting_structure": "a calculated one from the Alexandria database"}, "values": {"band_gap_eV": 0.0}, "ground_state": {"method": "r²SCAN", "program": "dft", "energy_above_hull_meV_per_atom": 89, "band_gap_eV": 0.0, "magnetic_order": "ferromagnetic"}, "notes_on_the_results": {"notes": ["Neither spin has a gap at the Fermi level in HSE06.", "The remaining notes are on the crystal's structure and ground state.", "The crystal's relaxation moved far from the starting structure."]}, "run_times": {"this_property": ["HSE06 single point with band energies (6 atoms, 225 k-points, bands at 16 k-points, spin-polarised): 8.1 min on 16 vCPUs (AMD EPYC).", "HSE06 single point (6 atoms, 225 k-points, spin-polarised): 4.0 min on 16 vCPUs (AMD EPYC).", "Together these used 3.2 vCPU-hours."]}}